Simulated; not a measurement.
{"formula": "CaIr2Sn2", "space_group": "P4/nmm", "property": "band gap", "method": {"name": "HSE06, without phonons or spin–orbit coupling", "program": "dft", "known_error": "In our tests HSE06 closed several narrow gaps, of up to 0.3 eV, and an optical one of 0.75 eV. A zero can also be false where the real crystal has a lower symmetry."}, "structure": {"origin_choice": 2, "cell": {"a": 4.413, "c": 11.007}, "sites": [["Ca", "2c", 0.25, 0.25, 0.2382], ["Ir", "2a", 0.75, 0.25, 0], ["Ir", "2c", 0.25, 0.25, 0.6337], ["Sn", "2b", 0.75, 0.25, 0.5], ["Sn", "2c", 0.25, 0.25, 0.8702]], "relaxed_in": "r²SCAN", "starting_structure": "a calculated one from the Open Quantum Materials Database"}, "values": {"band_gap_eV": 0.0, "band_gap_with_spin_orbit_eV": null}, "ground_state": {"method": "r²SCAN", "program": "dft", "energy_above_hull_meV_per_atom": 29, "band_gap_eV": 0.0, "band_gap_with_spin_orbit_eV": 0.0, "magnetic_order": "none"}, "notes_on_the_results": {"notes": ["HSE06 with spin–orbit coupling wasn't run, since so plain a metal would have no gap with it either."]}, "run_times": {"this_property": ["HSE06 single point with band energies (10 atoms, 72 k-points, bands at 6 k-points): 16 s on 16 vCPUs (AMD EPYC)."]}}